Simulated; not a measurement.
{"formula": "Ta3Ir4Al", "space_group": "P4/mmm", "property": "plasma frequency and Fermi velocity", "method": {"name": "r²SCAN", "program": "The DFT code and BoltzTraP2 26.3.1", "known_error": "In our tests on 28 metals, its plasma frequencies missed the measured ones by 13% in the median and were mostly too high, most of all in the magnets Fe and FeSn, at 1.7 and 2.6 times the measured."}, "notes": ["BoltzTraP2 interpolated the bands from 1056 irreducible k-points. The sums over the Fermi surface are at 300 K, without spin–orbit coupling. The plasma frequency is Drude's, unscreened. All electrons are taken to have one mean free path λ, which isn't calculated. Correlations that make electrons heavier are left out."], "structure": {"cell": {"a": 2.884, "c": 14.641}, "sites": [["Ta", "1a", 0, 0, 0], ["Ta", "2g", 0, 0, 0.2618], ["Ir", "2h", 0.5, 0.5, 0.1296], ["Ir", "2h", 0.5, 0.5, 0.3915], ["Al", "1b", 0, 0, 0.5]], "relaxed_in": "r²SCAN", "starting_structure": "a calculated one from the Alexandria database"}, "values": {"plasma_frequency_eV": 6.51, "rms_fermi_velocity_1e5_m_per_s": 6.56, "resistivity_times_mean_free_path_1e-16_ohm_m2": 8.37, "lowest_plasma_frequency_eV": 5.47, "highest_plasma_frequency_eV": 6.98, "resistivity_times_mean_free_path_along_best_axis_1e-16_ohm_m2": 7.0, "resistivity_times_mean_free_path_along_worst_axis_1e-16_ohm_m2": 13.8}, "ground_state": {"method": "r²SCAN", "program": "dft", "energy_above_hull_meV_per_atom": 6, "magnetic_order": "none"}, "notes_on_the_results": {"notes": ["The plasma frequency is 6.98 eV in the ab plane and 5.47 along c, with a root mean square of 6.51. On their own k-mesh, these sums have 0.58 states per eV and atom at the Fermi level.", "The resistivity times λ is 7.00 × 10⁻¹⁶ Ω m² in the ab plane and 13.8 along c, with a harmonic mean of 8.37."]}, "run_times": {"this_property": ["r²SCAN single point with band energies, 2 runs (8 atoms, 392 k-points): 14 s (bands at 77 k-points) and 21 s (bands at 180 k-points) on 4 vCPUs (AMD EPYC).", "r²SCAN single point with band energies, 5 runs (8 atoms, 392 k-points): from 12 s (bands at 320 k-points) to 19 s (bands at 1,056 k-points) on 16 vCPUs (AMD EPYC), summing to 70 s.", "BoltzTraP2, band interpolation and Boltzmann transport, 4 runs (8 atoms, 12 bands): from 24 s (77 irreducible k-points) to 28 s (1,056 irreducible k-points) on 4 vCPUs (Intel Xeon), summing to 1.7 min.", "Together these used 28 vCPU-minutes."]}}